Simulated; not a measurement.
{"formula": "ZrCoSb", "space_group": "F-43m", "property": "relaxed structure and ground state", "method": {"name": "PBE+U (U = 3.32 eV on Co)", "program": "dft", "in_general": "The crystal is relaxed with density functional theory in a plane-wave PAW code, using PBE+U, with spin. That is PBE, a GGA functional, with Dudarev's U of 2.4 eV on V, 2.8 eV on Cr, 3.9 eV on Mn, 3.5 eV on Fe, 3.32 eV on Co, 6.2 eV on Ni, 4.38 eV on Mo and 6.2 eV on W. DFT starts from a learned potential's guess (PET-MAD or PET-OMat) where that lies near the starting structure, and from the starting structure too where the guess goes far. A few collinear magnetic orders are tried wherever a moment survives, and the relaxation keeps the starting symmetry unless such an order, or an order of the orbitals, lowers it. All this is at 0 K, for perfectly ordered crystals, without zero-point energy, spin–orbit coupling or long-range dispersion forces. Each U acts on the metal's d orbitals, made orthogonal to its neighbours' orbitals. The values are those that Wang et al. use (2021, Sci. Rep. 11, 15496), but we refitted V's, Cr's and Fe's to measured enthalpies, since theirs act on other orbitals and are too strong on these. With a U the d electrons can settle in several states, so the DFT code searches for the lowest within the cell. Where its orbitals have less symmetry than the crystal, the atoms are free to follow."}, "values": {"volume_Å3_per_atom": 18.83, "density_g_per_cm3": 7.99, "band_gap_eV": 1.1, "least_direct_gap_eV": 1.78, "magnetic_order": "none"}, "structure": {"cell": {"a": 6.091}, "sites": [["Zr", "4a", 0, 0, 0], ["Co", "4c", 0.25, 0.25, 0.25], ["Sb", "4b", 0.5, 0.5, 0.5]], "relaxed_in": "PBE+U (U = 3.32 eV on Co)", "starting_structure": "a calculated one from the Open Quantum Materials Database", "before_relaxation": {"space_group": "F-43m", "cell": {"a": 6.069}, "sites": [["Zr", "4a", 0, 0, 0], ["Co", "4c", 0.25, 0.25, 0.25], ["Sb", "4b", 0.5, 0.5, 0.5]]}}, "notes_on_the_results": {"notes": ["Relaxed ZrCoSb: space group F-43m, 3 atoms in the primitive cell, 18.83 Å³ per atom, 7.99 g/cm³", "Neighbours: Zr has 4 Co at 2.64 Å and 6 Sb at 3.05 Å. Co has 4 Zr at 2.64 Å and 4 Sb at 2.64 Å. Sb has 4 Co at 2.64 Å and 6 Zr at 3.05 Å.", "Formation energy: not given, since in PBE+U it is measured from an energy of Co fitted to oxides and halides, which may not hold here. In our tests in r²SCAN+U such fitted energies put FeS₂, MoS₂, VN, WC and NiAl 0.3 to 0.6 eV per atom above their measured enthalpies.", "Energy above competing phases: not given, for the same reason.", "Magnetism: no moments survive from a start with parallel spins.", "Occupations of the d shells' natural orbitals, out of 1 for each spin, with U = 3.32 eV on Co: Co, 0.82 × 2, 0.81 × 3 in both spins.", "Band gap (PBE+U): 1.10 eV, indirect, from Γ to X. The least direct gap is 1.78 eV, at a point near k = (1, 0.08, 0). Here k is in the reciprocal axes of the conventional cell."], "on_the_method": {"caveats": ["Formation energy: not given, since in PBE+U it is measured from an energy of Co fitted to oxides and halides, which may not hold here. In our tests in r²SCAN+U such fitted energies put FeS₂, MoS₂, VN, WC and NiAl 0.3 to 0.6 eV per atom above their measured enthalpies."]}}, "run_times": {"this_calculation": ["The learned potential PET-OMat, first guess at the structure, which DFT may not use (3 atoms): 7 s on 4 vCPUs (Intel Xeon).", "PBE+U single point, 3 runs (3 atoms): from 4 s (6×6×6 k-mesh, spin-polarised) to 4 s (9×9×9 k-mesh) on 4 vCPUs (Intel Xeon), summing to 12 s.", "PBE+U relaxation (3 atoms, 6×6×6 k-mesh, 4 steps): 4 s on 4 vCPUs (Intel Xeon).", "PBE+U single point with band energies, 2 runs (3 atoms, 9×9×9 k-mesh): 3 s (bands at 46 k-points) and 3 s (bands at 20 k-points) on 4 vCPUs (AMD EPYC).", "Together these used 1.9 vCPU-minutes."]}}